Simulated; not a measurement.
{"series": "Responses to fields and strains: ZrO2 with 2 Sc on cation sites and 2 X on cation sites, in a cell of 32 formula units, stress-free", "what_changes": "the element X", "about": "These values are gathered from the members' own records, and the series may have further members that aren't given here. A pair of members is compared in the methods that have both. The methods disagree on it if two put it in opposite orders, each by more than any stated margin, and it's otherwise too close to tell if one is within that margin. Signs are counted likewise. A percentage is null where the mean size is within the margin. Agreement between methods doesn't show that they're right.", "quantities": [{"quantity": "the polar phase's mean static permittivity", "methods_and_checks": ["DFT, for one domain at 0 K, from structures that the learned potential PET-MAD proposed. Each functional has its own relaxations. Against measurements, the static permittivity of stress-free cells in r²SCAN+rVV10 had errors of −31 to +145% (8 values) in HfO2 and its alloys and −11 to +27% (6 values) in ZrO2 and its alloys."], "members": [{"member": "Nb", "r²SCAN+rVV10": 25.8, "r²SCAN": 26.7, "PBEsol": 27.1, "LDA": 25.2, "HSE06": 25.6}, {"member": "Ta", "r²SCAN+rVV10": 25.2, "r²SCAN": 26.1, "PBEsol": 26.6, "LDA": 24.7, "HSE06": 25.0}, {"member": "V", "note": "In HSE06 the polar cell lies 25% of the way from the pure phase to the tetragonal phase, so its piezoelectric constants can be far from an undistorted one's.", "r²SCAN+rVV10": 32.2, "r²SCAN": 32.5, "PBEsol": 36.2, "LDA": 34.7, "HSE06": 31.3}], "agreement": {"margin": 0.3, "all methods": {"on_each_member's_sign": {"agree": 3, "disagree": 0}, "on_each_pair's_order": {"agree": 3, "disagree": 0}}, "r²SCAN against r²SCAN+rVV10": {"on_each_member's_sign": {"agree": 3, "disagree": 0}, "on_each_pair's_order": {"agree": 3, "disagree": 0}, "mean_difference": 0.7, "mean_absolute_difference_as_percent_of_the_mean_size": 2.5, "mean_absolute_difference_in_changes_between_members_as_percent_of_their_mean_size": 8.6}, "PBEsol against r²SCAN+rVV10": {"on_each_member's_sign": {"agree": 3, "disagree": 0}, "on_each_pair's_order": {"agree": 3, "disagree": 0}, "mean_difference": 2.23, "mean_absolute_difference_as_percent_of_the_mean_size": 8.1, "mean_absolute_difference_in_changes_between_members_as_percent_of_their_mean_size": 38.6}, "LDA against r²SCAN+rVV10": {"on_each_member's_sign": {"agree": 3, "disagree": 0}, "on_each_pair's_order": {"agree": 3, "disagree": 0}, "mean_difference": 0.467, "mean_absolute_difference_as_percent_of_the_mean_size": 4.3, "mean_absolute_difference_in_changes_between_members_as_percent_of_their_mean_size": 44.3}, "HSE06 against r²SCAN+rVV10": {"on_each_member's_sign": {"agree": 3, "disagree": 0}, "on_each_pair's_order": {"agree": 3, "disagree": 0}, "mean_difference": -0.433, "mean_absolute_difference_as_percent_of_the_mean_size": 1.6, "mean_absolute_difference_in_changes_between_members_as_percent_of_their_mean_size": 10.0}}}, {"quantity": "the polar phase's e33, in C/m²", "methods_and_checks": ["DFT, for one domain at 0 K, from structures that the learned potential PET-MAD proposed. Each functional has its own relaxations. Signs are for an axis along the polarisation, as counted from the fluorite structure. This quantity wasn't checked against measurements in HfO2 or ZrO2."], "members": [{"member": "Nb", "r²SCAN+rVV10": -1.66, "r²SCAN": -1.52, "PBEsol": -1.56, "LDA": -1.75, "HSE06": -1.47}, {"member": "Ta", "r²SCAN+rVV10": -1.64, "r²SCAN": -1.49, "PBEsol": -1.54, "LDA": -1.74, "HSE06": -1.43}, {"member": "V", "note": "In HSE06 the polar cell lies 25% of the way from the pure phase to the tetragonal phase, so its piezoelectric constants can be far from an undistorted one's.", "r²SCAN+rVV10": -2.24, "r²SCAN": -1.8, "PBEsol": -2.29, "LDA": -2.3, "HSE06": -1.52}], "agreement": {"margin": 0.015, "all methods": {"on_each_member's_sign": {"agree": 3, "disagree": 0}, "on_each_pair's_order": {"agree": 2, "disagree": 0, "too_close_to_tell": 1}}, "r²SCAN against r²SCAN+rVV10": {"on_each_member's_sign": {"agree": 3, "disagree": 0}, "on_each_pair's_order": {"agree": 3, "disagree": 0}, "mean_difference": 0.243, "mean_absolute_difference_as_percent_of_the_mean_size": 13.2, "mean_absolute_difference_in_changes_between_members_as_percent_of_their_mean_size": 50.0}, "PBEsol against r²SCAN+rVV10": {"on_each_member's_sign": {"agree": 3, "disagree": 0}, "on_each_pair's_order": {"agree": 3, "disagree": 0}, "mean_difference": 0.05, "mean_absolute_difference_as_percent_of_the_mean_size": 4.5, "mean_absolute_difference_in_changes_between_members_as_percent_of_their_mean_size": 25.0}, "LDA against r²SCAN+rVV10": {"on_each_member's_sign": {"agree": 3, "disagree": 0}, "on_each_pair's_order": {"agree": 2, "disagree": 0, "too_close_to_tell": 1}, "mean_difference": -0.0833, "mean_absolute_difference_as_percent_of_the_mean_size": 4.5, "mean_absolute_difference_in_changes_between_members_as_percent_of_their_mean_size": 6.7}, "HSE06 against r²SCAN+rVV10": {"on_each_member's_sign": {"agree": 3, "disagree": 0}, "on_each_pair's_order": {"agree": 3, "disagree": 0}, "mean_difference": 0.373, "mean_absolute_difference_as_percent_of_the_mean_size": 20.2, "mean_absolute_difference_in_changes_between_members_as_percent_of_their_mean_size": 88.3}}}, {"quantity": "the polar phase's d33 with its plane clamped, in pm/V", "methods_and_checks": ["DFT, for one domain at 0 K, from structures that the learned potential PET-MAD proposed. Each functional has its own relaxations. Signs are for an axis along the polarisation, as counted from the fluorite structure. This quantity wasn't checked against measurements in HfO2 or ZrO2."], "members": [{"member": "Nb", "r²SCAN+rVV10": -4.48, "r²SCAN": -4.06, "PBEsol": -4.33, "LDA": -4.73, "HSE06": -3.76}, {"member": "Ta", "r²SCAN+rVV10": -4.38, "r²SCAN": -3.95, "PBEsol": -4.24, "LDA": -4.65, "HSE06": -3.64}, {"member": "V", "note": "In HSE06 the polar cell lies 25% of the way from the pure phase to the tetragonal phase, so its piezoelectric constants can be far from an undistorted one's.", "r²SCAN+rVV10": -6.46, "r²SCAN": -5.22, "PBEsol": -6.95, "LDA": -6.62, "HSE06": -4.28}], "agreement": {"margin": 0.05, "all methods": {"on_each_member's_sign": {"agree": 3, "disagree": 0}, "on_each_pair's_order": {"agree": 3, "disagree": 0}}, "r²SCAN against r²SCAN+rVV10": {"on_each_member's_sign": {"agree": 3, "disagree": 0}, "on_each_pair's_order": {"agree": 3, "disagree": 0}, "mean_difference": 0.697, "mean_absolute_difference_as_percent_of_the_mean_size": 13.6, "mean_absolute_difference_in_changes_between_members_as_percent_of_their_mean_size": 39.4}, "PBEsol against r²SCAN+rVV10": {"on_each_member's_sign": {"agree": 3, "disagree": 0}, "on_each_pair's_order": {"agree": 3, "disagree": 0}, "mean_difference": -0.0667, "mean_absolute_difference_as_percent_of_the_mean_size": 5.1, "mean_absolute_difference_in_changes_between_members_as_percent_of_their_mean_size": 30.8}, "LDA against r²SCAN+rVV10": {"on_each_member's_sign": {"agree": 3, "disagree": 0}, "on_each_pair's_order": {"agree": 3, "disagree": 0}, "mean_difference": -0.227, "mean_absolute_difference_as_percent_of_the_mean_size": 4.4, "mean_absolute_difference_in_changes_between_members_as_percent_of_their_mean_size": 5.3}, "HSE06 against r²SCAN+rVV10": {"on_each_member's_sign": {"agree": 3, "disagree": 0}, "on_each_pair's_order": {"agree": 3, "disagree": 0}, "mean_difference": 1.21, "mean_absolute_difference_as_percent_of_the_mean_size": 23.8, "mean_absolute_difference_in_changes_between_members_as_percent_of_their_mean_size": 70.2}}}, {"quantity": "the tetragonal phase's mean static permittivity", "methods_and_checks": ["DFT, for one domain at 0 K, from structures that the learned potential PET-MAD proposed. Each functional has its own relaxations. Against measurements, the static permittivity of stress-free cells in r²SCAN+rVV10 had errors of −31 to +145% (8 values) in HfO2 and its alloys and −11 to +27% (6 values) in ZrO2 and its alloys."], "members": [{"member": "Nb", "r²SCAN+rVV10": 52.2, "r²SCAN": 59.7, "PBEsol": 56.5, "LDA": 44.0, "HSE06": 56.4}, {"member": "Ta", "r²SCAN+rVV10": 52.8, "r²SCAN": 60.5, "PBEsol": 56.7, "LDA": 49.0, "HSE06": 56.8}, {"member": "V", "note": "In r²SCAN, PBEsol and HSE06 the tetragonal cell has distorted with the cell's own period, and only 71 to 79% of the Hf and Zr that could have eight bonds keep them. That can halve its permittivity. The other methods are in a less distorted form. In r²SCAN+rVV10 the tetragonal cell would deform if it were wholly free, so its permittivity is only that of a held cell. The other methods weren't tested for that.", "PBEsol": 44.7, "LDA": 38.0}]}, {"quantity": "the monoclinic phase's mean static permittivity", "methods_and_checks": ["DFT, for one domain at 0 K, from structures that the learned potential PET-MAD proposed. Each functional has its own relaxations. Against measurements, the static permittivity of stress-free cells in r²SCAN+rVV10 had errors of −31 to +145% (8 values) in HfO2 and its alloys and −11 to +27% (6 values) in ZrO2 and its alloys."], "members": [{"member": "Nb", "r²SCAN+rVV10": 20.6, "r²SCAN": 20.9, "PBEsol": 21.4, "LDA": 20.2, "HSE06": 20.1}, {"member": "Ta", "r²SCAN+rVV10": 20.1, "r²SCAN": 20.4, "PBEsol": 20.9, "LDA": 19.8, "HSE06": 19.5}, {"member": "V", "r²SCAN+rVV10": 21.7, "r²SCAN": 21.9, "PBEsol": 23.0, "LDA": 23.4, "HSE06": 21.1}], "agreement": {"margin": 0.2, "all methods": {"on_each_member's_sign": {"agree": 3, "disagree": 0}, "on_each_pair's_order": {"agree": 3, "disagree": 0}}, "r²SCAN against r²SCAN+rVV10": {"on_each_member's_sign": {"agree": 3, "disagree": 0}, "on_each_pair's_order": {"agree": 3, "disagree": 0}, "mean_difference": 0.267, "mean_absolute_difference_as_percent_of_the_mean_size": 1.3, "mean_absolute_difference_in_changes_between_members_as_percent_of_their_mean_size": 6.2}, "PBEsol against r²SCAN+rVV10": {"on_each_member's_sign": {"agree": 3, "disagree": 0}, "on_each_pair's_order": {"agree": 3, "disagree": 0}, "mean_difference": 0.967, "mean_absolute_difference_as_percent_of_the_mean_size": 4.6, "mean_absolute_difference_in_changes_between_members_as_percent_of_their_mean_size": 31.3}, "LDA against r²SCAN+rVV10": {"on_each_member's_sign": {"agree": 3, "disagree": 0}, "on_each_pair's_order": {"agree": 3, "disagree": 0}, "mean_difference": 0.333, "mean_absolute_difference_as_percent_of_the_mean_size": 3.8, "mean_absolute_difference_in_changes_between_members_as_percent_of_their_mean_size": 131.3}, "HSE06 against r²SCAN+rVV10": {"on_each_member's_sign": {"agree": 3, "disagree": 0}, "on_each_pair's_order": {"agree": 3, "disagree": 0}, "mean_difference": -0.567, "mean_absolute_difference_as_percent_of_the_mean_size": 2.7, "mean_absolute_difference_in_changes_between_members_as_percent_of_their_mean_size": 6.3}}}]}